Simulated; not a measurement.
{"formula": "Mg10Si3O14(OH)4", "space_group": "Pnnm", "property": "relaxed structure and ground state", "method": {"name": "HSEsol", "program": "dft", "in_general": "The crystal is relaxed with density functional theory in a plane-wave PAW code, using HSEsol, a hybrid of PBEsol with a quarter of exact exchange at short range, with spin. DFT starts from a learned potential's guess (PET-MAD or PET-OMat) where that lies near the starting structure, and from the starting structure too where the guess goes far. A few collinear magnetic orders are tried wherever a moment survives, and the relaxation keeps the starting symmetry unless such an order lowers it. All this is at 0 K, for perfectly ordered crystals, without zero-point energy, spin–orbit coupling, a Hubbard U or long-range dispersion forces. Here r²SCAN relaxes each crystal first and searches its magnetic orders. HSEsol then relaxes it again on a coarser k-mesh, and its energy is corrected to the usual mesh by the change that r²SCAN shows between the two. In HSE06, where we tested it, that leaves an error of about 2 meV per atom in an insulator, and up to 20 in a metal. Where both functionals give a crystal no moments and a gap of over 0.15 eV, and r²SCAN shows that the coarser mesh displaces its structure, that is corrected in the same way.", "caveats": ["HSEsol keeps HSE06's screening length, which HSE06's authors chose partly by its agreement with 13 solids' measured band gaps, and this crystal may have been among them."]}, "values": {"volume_Å3_per_atom": 8.7, "density_g_per_cm3": 3.38, "formation_energy_eV_per_atom": -2.662, "band_gap_eV": 7.19, "least_direct_gap_eV": 7.19, "magnetic_order": "none"}, "structure": {"cell": {"a": 5.065, "b": 13.876, "c": 8.663}, "sites": [["Mg", "4e", 0, 0, 0.3414], ["Mg", "4f", 0, 0.5, 0.3219], ["Mg", "4g", 0.3327, 0.1739, 0], ["Mg", "8h", 0.1572, 0.8234, 0.176], ["H", "8h", 0.0806, 0.1903, 0.3985], ["Si", "2a", 0, 0, 0], ["Si", "4g", 0.015, 0.3764, 0], ["O", "4g", 0.0083, 0.2584, 0], ["O", "4g", 0.2939, 0.5863, 0], ["O", "4g", 0.3035, 0.9211, 0], ["O", "8h", 0.0197, 0.2469, 0.3419], ["O", "8h", 0.1449, 0.0732, 0.1451], ["O", "8h", 0.1684, 0.4138, 0.1567]], "relaxed_in": "HSEsol", "starting_structure": "a published one from the Crystallography Open Database, whose coordinates are uncertain", "before_relaxation": {"space_group": "Pnn2", "cell": {"a": 5.109, "b": 14.024, "c": 8.733}, "sites": [["Mg", "2a", 0, 0, 0], ["Mg", "2a", 0, 0, 0.317], ["Mg", "2b", 0, 0.5, 0.3339], ["Mg", "2b", 0, 0.5, 0.9755], ["Mg", "4c", 0.1539, 0.176, 0.8383], ["Mg", "4c", 0.1642, 0.1775, 0.4873], ["Mg", "4c", 0.1721, 0.3269, 0.1572], ["H", "4c", 0.1, 0.8, 0.0625], ["H", "4c", 0.18, 0.73, 0.2125], ["Si", "2a", 0, 0, 0.6548], ["Si", "4c", 0.0141, 0.6234, 0.6574], ["O", "4c", 0.0048, 0.7402, 0.6555], ["O", "4c", 0.012, 0.7552, 0.0005], ["O", "4c", 0.022, 0.7505, 0.3174], ["O", "4c", 0.144, 0.924, 0.5094], ["O", "4c", 0.147, 0.9298, 0.8006], ["O", "4c", 0.153, 0.5855, 0.5026], ["O", "4c", 0.185, 0.5889, 0.8146], ["O", "4c", 0.1931, 0.5783, 0.1575], ["O", "4c", 0.2088, 0.9153, 0.1689]]}}, "measured": ["Measured at an unlisted temperature: a = 5.089 Å, b = 13.968 Å and c = 8.696 Å (Pacalo and Parise, American Mineralogist 77, 681, 1992; COD 9001445). That crystal was made under high pressure. The relaxed volume is 1.5% smaller. In the measured cell, the relaxed fractional coordinates put every atom but H within 0.03 Å of its measured place, and every H within 0.12 Å. A measured place of H is often rough, above all where it was found with X-rays, which hardly see H and put it too near the atom that it is bonded to.", "The calculation began from the structure of COD 9007379 (Koch-Müller et al., Physics and Chemistry of Minerals, 2005)."], "notes_on_the_results": {"notes": ["Relaxed Mg₁₀Si₃O₁₄(OH)₄: space group Pnnm, 70 atoms in the primitive cell, 8.70 Å³ per atom, 3.38 g/cm³", "The crystal began in space group Pnn2 with 70 atoms in the primitive cell, and ended within 0.03 Å of this higher symmetry.", "Neighbours: Mg1, Mg2 and Mg3 have 6 O at 2.00 to 2.27 Å [MgO₆ octahedron, uneven bonds, angles 73 to 100°]. Mg4 has 6 O at 1.95 to 2.17 Å [MgO₆ octahedron, uneven bonds, angles 75 to 100°]. H has 1 O at 0.98 Å, and faces 1 O at 1.81 Å (O–H···O 178°). Si1 has 6 O (4 at 1.77 and 2 at 1.89 Å) [SiO₆ octahedron]. Si2 has 4 O (1 at 1.64 and 3 at 1.65 Å) [SiO₄ tetrahedron]. O1 and O6 have 1 Si at 1.64 to 1.65 Å and 3 Mg at 2.02 to 2.11 Å. O2 has 1 Si at 1.65 Å and 2 Mg at 2.10 Å. O3 has 1 Si at 1.89 Å and 5 Mg (2 at 2.14, 2 at 2.17 and 1 at 2.27 Å). O4 has 1 H at 0.98 Å and 3 Mg (1 at 1.95, 1 at 1.96 and 1 at 2.00 Å). O5 has 1 Si at 1.77 Å and 4 Mg (1 at 2.09 and 3 at 2.11 Å). The shortest Mg–Mg distance is 2.75 Å, Mg–Si 2.94 Å and Si–Si 3.43 Å.", "DFT ends in this structure both from the starting structure and from a learned potential's guess. Those two relaxations were in r²SCAN, from whose result HSEsol went on.", "Formation energy: −2.662 eV per atom, from hcp Mg (space group P6_3/mmc), H₂ molecules, Si (space group Fd-3m) and O₂ molecules.", "Magnetism: no moments.", "r²SCAN had relaxed the crystal to 8.88 Å³ per atom.", "The first relaxation, in r²SCAN, raised the starting structure's symmetry, so HSEsol began with the higher symmetry.", "Band gap (HSEsol): 7.19 eV, direct, at Γ. On this structure r²SCAN's gap is 6.27 eV, and direct."]}, "run_times": {"this_calculation": ["The learned potential PET-MAD, first guess at the structure, which DFT may not use (70 atoms): 20 s on 4 vCPUs (AMD EPYC).", "r²SCAN single point, 4 runs (70 atoms): from 14 s (60 k-points) to 30 s (16 k-points, spin-polarised) on 16 vCPUs (AMD EPYC), summing to 92 s.", "r²SCAN single point (70 atoms, 6 k-points): 13 s on 4 vCPUs (AMD EPYC).", "r²SCAN relaxation, 2 runs (70 atoms): 39 s (12 k-points, 10 steps) and 45 s (16 k-points, 7 steps) on 16 vCPUs (Intel Xeon).", "HSEsol relaxation (70 atoms, 6 k-points, 5 steps): 11 min on 16 vCPUs (Intel Xeon).", "r²SCAN single point with band energies, 2 runs (70 atoms, 16 k-points): 14 s (bands at 5 k-points) and 26 s (bands at 46 k-points) on 16 vCPUs.", "HSEsol single point with band energies (70 atoms, 18 k-points, bands at 1 k-point): 2.1 min on 32 vCPUs (AMD EPYC).", "Together these used 5.0 vCPU-hours."]}}